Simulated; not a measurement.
{"formula": "AgOsCl6", "space_group": "P4_2/m", "property": "band gap", "method": {"name": "HSE06, without phonons or spin–orbit coupling", "program": "dft", "known_error": "In our one test on a magnet of a 4d or 5d metal HSE06's gap was about 2 eV wider than the measured one, and in 44 magnetic insulators of 3d metals it missed by 0.7 eV on average."}, "notes": ["Whether the gap is direct is judged in the zone of the magnetic cell, which is twice as large as the crystal's primitive cell and folds its bands.", "Spin–orbit coupling, which is left out, may change this gap.", "The remaining notes are on the crystal's structure and ground state.", "The magnetic orders were compared without spin–orbit coupling, which is strong on Os, and can change which is lowest.", "r²SCAN can choose the wrong magnetic order, or give one to a crystal that really has none."], "caution": "The crystal's structure or ground state is in some doubt; see the notes after the results.", "structure": {"cell": {"a": 6.152, "c": 10.706}, "sites": [["Ag", "2e", 0, 0, 0.25], ["Os", "2c", 0, 0.5, 0], ["Cl", "4j", 0.2332, 0.2087, 0], ["Cl", "8k", 0.2087, 0.6656, 0.1533]], "relaxed_in": "r²SCAN", "starting_structure": "a guess, made by putting other elements into another crystal's structure, and relaxing or resizing it with learned potentials"}, "values": {"band_gap_eV": 1.67, "gap_type": "indirect, but nearly direct", "least_direct_gap_eV": 1.68, "band_gap_with_spin_orbit_eV": null}, "ground_state": {"method": "r²SCAN", "program": "dft", "energy_above_hull_meV_per_atom": 0, "band_gap_eV": 0.81, "band_gap_with_spin_orbit_eV": 0.7, "magnetic_order": "antiferromagnetic"}, "notes_on_the_results": {"notes": ["HSE06 with spin–orbit coupling isn't set up here for magnets. The change that the coupling makes in r²SCAN would leave a gap of 1.56 eV, but what it does to this partly filled shell there needn't hold in HSE06.", "The remaining notes are on the crystal's structure and ground state.", "The ground state's band edges weren't searched for again with spin–orbit coupling, so its gap with that may be too wide."]}, "run_times": {"this_property": ["HSE06 single point with band energies (32 atoms, 8 k-points, bands at 5 k-points, spin-polarised): 1.7 min on 32 vCPUs (Intel Xeon)."]}}